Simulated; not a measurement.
{"formula": "Li2ZnSnSe4", "space_group": "Pc", "property": "spontaneous polarisation and its reversal", "method": {"name": "r²SCAN, by the Berry phase along a path from a relaxed non-polar structure, at 0 K", "program": "The DFT code, with our own scripts for that structure, the path, the branch and the barrier", "known_error": "The error of these figures isn't known, since our tests against measurement counted no such run."}, "notes": ["Of six far references that were found, DFT was given only the two that a learned potential, PET-OMat, chose after relaxing each itself. No value here is the potential's.", "References were sought only in the crystal's primitive cell. An antipolar order that needs a larger cell wasn't tried, and could lie far lower, even below the crystal.", "The search can miss a real ferroelectric, as in our tests it did NaNO₂, which reverses by turning its groups.", "Where a cation has a lone pair, as Pb, Bi and Sn can, r²SCAN can greatly overstate the polar distortion, as it did in PbTiO₃ and Sn₂P₂S₆.", "The values leave out spin–orbit coupling.", "The remaining notes are on the crystal's structure and ground state.", "The gap in r²SCAN is typically 20 to 30% too narrow, by our tests."], "caution": "Some of these results are doubtful; see the notes after them.", "structure": {"cell": {"a": 6.732, "b": 7.068, "c": 10.738, "beta": 128.78}, "sites": [["Li", "2a", 0, 0.1598, 0], ["Li", "2a", 0.2534, 0.335, 0.755], ["Zn", "2a", 0.7475, 0.3249, 0.2509], ["Sn", "2a", 0.4995, 0.1729, 0.5028], ["Se", "2a", 0.1166, 0.1822, 0.4982], ["Se", "2a", 0.382, 0.3277, 0.2515], ["Se", "2a", 0.6275, 0.1673, 0.0086], ["Se", "2a", 0.8689, 0.3455, 0.7507]], "relaxed_in": "r²SCAN", "starting_structure": "a measured one from the Crystallography Open Database"}, "values": {"spontaneous_polarisation_μC_per_cm2": null, "switching_barrier_upper_bound_meV_per_atom": null, "polar_well_depth_upper_bound_meV_per_atom": null, "ideal_switching_field_upper_bound_MV_per_cm": null}, "ground_state": {"method": "r²SCAN", "program": "dft", "energy_above_hull_meV_per_atom": 0, "magnetic_order": "none"}, "notes_on_the_results": {"notes": ["This run failed a check, so its figures are only in these notes, as calculated, and aren't given as values. The route that was found is so long and so high that it says little of the crystal's own polarisation.", "The polarisation came out as 14.3 μC/cm², along +a. The polarisation is the change from the reference, a non-polar structure halfway to the reversed crystal, on the one branch that the Berry phase follows over 11 points of a path from there to the crystal, which are interpolated and not relaxed. It is the charge that this route carries, and one that moves other atoms, or turns whole molecules, can give another size or the opposite sign.", "Relaxed with its symmetry held, the reference has space group P2/c, and came out 188 meV per atom above the crystal.", "With its own axes and origin, it has a = 6.697 Å, b = 6.883 Å, c = 10.279 Å and beta = 129.5°, with Li at 2a (0, 0, 0), Li at 2f (0.5, 0.4993, 0.25), Zn at 2e (0, 0.4856, 0.25), Sn at 2d (0.5, 0, 0), Se at 2e (0, 0.83, 0.25), Se at 2f (0.5, 0.1479, 0.25) and Se at 4g (0.2575, 0.3012, 0.4994).", "From the reference to the crystal, the crystal's sites move along the polarisation by Li1 +0.87, Li2 −0.83, Zn −0.84, Sn +0.84, Se1 −0.08, Se2 +0.06, Se3 +0.04 and Se4 −0.02 Å, measured from the mean of the Se atoms. The largest shift in any direction is 1.48 Å, of Sn.", "Barrier to reversal: at most 195 meV per atom, at 64% of the way from the crystal to the reference. The points between the two are interpolated and not relaxed, so the hump may be far smaller or absent on a better path, and another route could be easier. Without the hump, the barrier would be the reference's own height.", "No switching field is given, since the polarisation, as interpolated over 8 even steps, grows only slowly along part of the path, or falls there.", "The path has a gap at every point that was calculated, and the reference's is 0.24 eV.", "Another reference, in space group Pban, lies 110 meV per atom above the crystal, so the polar well is at most that deep. Its unrelaxed path's barrier is 539 meV per atom. By that route the polarisation would be 57.4 μC/cm² along [1 0 −0.33], since other atoms end in other places, and so more or less charge is carried across the crystal.", "The search found only far references, which take a large shear, or a shift of over 1.2 Å for some atom or 0.56 Å as a root mean square. A real crystal may well not switch by so long a route."]}, "run_times": {"this_property": ["The learned potential PET-OMat, screening of polarisation-switching paths (16 atoms, 6 paths): 37 s on 4 vCPUs (AMD EPYC).", "r²SCAN relaxation, 5 runs (16 atoms): from 10 s (24 k-points, 5 steps) to 22 s (36 k-points, 13 steps) on 16 vCPUs (AMD EPYC), summing to 73 s.", "r²SCAN single point (16 atoms, 120 k-points): 8 s on 16 vCPUs (AMD EPYC).", "r²SCAN single point with band energies, 3 runs (16 atoms): from 9 s (72 k-points, bands at 14 k-points) to 21 s (72 k-points, bands at 129 k-points) on 16 vCPUs (AMD EPYC), summing to 46 s.", "r²SCAN single point with band energies, 2 runs (16 atoms): 15 s (24 k-points, bands at 5 k-points) and 20 s (72 k-points, bands at 9 k-points) on 4 vCPUs.", "r²SCAN single point with Berry-phase polarisation, 21 runs (16 atoms, 100 k-points): 8 to 15 s each on 16 vCPUs (AMD EPYC), summing to 4.5 min.", "Together these used 1.8 vCPU-hours."]}}